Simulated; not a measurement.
{"material": "amorphous Ge₀.₉La₀.₁O₁.₄₂N₀.₃₅ on Si₃Ge", "family": "amorphous insulators on silicon, germanium and other cubic channels", "design": {"channel": "Si3Ge", "host": "Ge", "guest": "La", "share": 0.1, "nitrogen": 0.2}, "what": "one periodic stack of amorphous Ge₀.₉La₀.₁O₁.₄₂N₀.₃₅ and Si₃Ge(001), with two interfaces", "formula": "La5Ge66N19O79Si64", "method": "A stack is periodic, with two abrupt interfaces on Si₃Ge(001), and has no native oxide, interlayer, hydrogen or fixed charge. The insulator has just enough extra anions to take the electrons of the faces' cut bonds. The channel is an unstrained, ordered cell of eight atoms, and not a random alloy. The insulator was melted and quenched between the faces by the learned potential PET-MAD, with every mass set to 25 u, under restraints that keep the channel whole, its back bonds free of anions, the anions apart and the film unpolarised. Then r²SCAN relaxed it for up to about eight steps at one k-point, with the channel's inner planes held, and lined up the two sides by the potentials at their atoms. The insulator's edges are medians over 6 cells of the glass alone, which PET-MAD quenched and r²SCAN relaxed. They are from PBE0 with 1/ε∞ of exact exchange, in one snapshot of PET-MAD's zero-point and 300 K vibrations. The channel's edges are HSE06's at r²SCAN's lattice, with the valence edge raised as spin–orbit coupling raises r²SCAN's. The code is our DFT code, but for the channel's lattice and spin–orbit shift and the glass's ε∞, which are VASP's.", "check_against_measurements": {"summary": "This method failed its check, against internal photoemission from one group on 12 channels and photoemission from seven groups on silicon. Between channels, a change in the insulator's conduction edge over the channel's valence edge was 0.68 eV off (root mean square), where 0.5 was allowed and predicting no change gives 0.70. A change of insulator was 0.69 eV off for electrons, against 0.64, and 0.87 for holes, against 0.92. Without silica, both were about twice as far off as predicting no change. Against internal photoemission, the conduction edges of insulators other than silica lay 0.5 eV too low on silicon, on average, and 0.5 eV too high on germanium. Barriers for holes were 0.7 eV too high on average, and Al₂O₃'s and HfO₂'s on silicon 0.9 to 2.3 eV too high. Nine of the alloy channels weren't compared, SiGe among them. The channel's gap, which the barrier for electrons subtracts, is unchecked, as are the density, the permittivity and the bonds.", "properties": {}}, "caveats": ["The potential feels no long-range field, and it sets where the ions near the interface end up, and so the interface's dipole. Melting eight pairs again in r²SCAN moved their mean barriers by up to 0.7 eV, and the standard errors leave that out.", "A stack has a gap if r²SCAN gives it over 0.3 eV at its one k-point. The others are averaged in, and the mean is unsound if they are the majority.", "By our own rule, a cell is partly crystallised if its cations' strongest Bragg peak is over half a perfect crystal's. Glassy ones have 0.15 to 0.4 of it, and some lie between.", "The hybrid's gaps of these glasses can miss those of real films by about 2 eV either way. Silica's is 9.9 eV against a measured 8.9 (Afanas'ev and Stesmans, 2000)."], "this_stack": {"electron_barrier_ev": null, "hole_barrier_ev": null, "r2scan_gap_at_one_k_point_ev": 0.03}, "mean_of_all_stacks": {"electron_barrier_ev": null, "hole_barrier_ev": null, "percent_with_a_gap": 10.0}, "partly_crystallised": false, "strongest_bragg_peak_of_the_cations": 0.176, "mean_atom_of_the_channel_faces": {"bonds_to_insulator_anions": 2.25, "bonds_to_insulator_cations": 0.062, "bonds_along_the_face": 0.0, "share_with_under_four_bonds": 0.0}, "largest_force_left_ev_angstrom": 0.11, "quench_ps": 13.8, "structure_from_learned_potential": {"lattice_angstrom": [[10.99, 0.0, 0.0], [0.0, 10.99, 0.0], [0.0, 0.0, 33.078]], "sites_fractional": [["Si", 0.9796, 0.983, 0.4161], ["Si", 0.2638, 0.277, 0.4131], ["Si", 0.9713, 0.49, 0.4109], ["Si", 0.3481, 0.7737, 0.4386], ["Si", 0.4938, 0.0022, 0.4172], ["Si", 0.7743, 0.2798, 0.4239], ["Si", 0.479, 0.4775, 0.4207], ["Si", 0.7797, 0.7691, 0.4223], ["Ge", 0.1211, 0.3818, 0.3719], ["Si", 0.3774, 0.1312, 0.3753], ["Ge", 0.1005, 0.888, 0.3662], ["Si", 0.3884, 0.6384, 0.381], ["Ge", 0.6272, 0.3737, 0.3788], ["Si", 0.8724, 0.1312, 0.3774], ["Ge", 0.6278, 0.8731, 0.379], ["Si", 0.8612, 0.6283, 0.3724], ["Si", 0.998, 0.248, 0.333], ["Ge", 0.2555, 0.0041, 0.3325], ["Si", 0.993, 0.7391, 0.3306], ["Ge", 0.2563, 0.5129, 0.3345], ["Si", 0.5023, 0.2519, 0.3336], ["Ge", 0.7492, 0.0027, 0.3345], ["Si", 0.5056, 0.7514, 0.3343], ["Ge", 0.7428, 0.4982, 0.332], ["Si", 0.1236, 0.1264, 0.2907], ["Si", 0.3764, 0.3736, 0.2907], ["Si", 0.1236, 0.6264, 0.2907], ["Si", 0.3764, 0.8736, 0.2907], ["Si", 0.6236, 0.1264, 0.2907], ["Si", 0.8764, 0.3736, 0.2907], ["Si", 0.6236, 0.6264, 0.2907], ["Si", 0.8764, 0.8736, 0.2907], ["Si", 0.9986, 0.0014, 0.2501], ["Si", 0.2514, 0.2486, 0.2501], ["Si", 0.9986, 0.5014, 0.2501], ["Si", 0.2514, 0.7486, 0.2501], ["Si", 0.4986, 0.0014, 0.2501], ["Si", 0.7514, 0.2486, 0.2501], ["Si", 0.4986, 0.5014, 0.2501], ["Si", 0.7514, 0.7486, 0.2501], ["Ge", 0.1236, 0.3736, 0.2086], ["Si", 0.3764, 0.1264, 0.2086], ["Ge", 0.1236, 0.8736, 0.2086], ["Si", 0.3764, 0.6264, 0.2086], ["Ge", 0.6236, 0.3736, 0.2086], ["Si", 0.8764, 0.1264, 0.2086], ["Ge", 0.6236, 0.8736, 0.2086], ["Si", 0.8764, 0.6264, 0.2086], ["Si", 0.9986, 0.2486, 0.1661], ["Ge", 0.2514, 0.0014, 0.1661], ["Si", 0.9986, 0.7486, 0.1661], ["Ge", 0.2514, 0.5014, 0.1661], ["Si", 0.4986, 0.2486, 0.1661], ["Ge", 0.7514, 0.0014, 0.1661], ["Si", 0.4986, 0.7486, 0.1661], ["Ge", 0.7514, 0.5014, 0.1661], ["Si", 0.1236, 0.1264, 0.1246], ["Si", 0.3764, 0.3736, 0.1246], ["Si", 0.1236, 0.6264, 0.1246], ["Si", 0.3764, 0.8736, 0.1246], ["Si", 0.6236, 0.1264, 0.1246], ["Si", 0.8764, 0.3736, 0.1246], ["Si", 0.6236, 0.6264, 0.1246], ["Si", 0.8764, 0.8736, 0.1246], ["Si", 0.9991, 0.0033, 0.0854], ["Si", 0.251, 0.2483, 0.085], ["Si", 0.0035, 0.4975, 0.0842], ["Si", 0.245, 0.7526, 0.0831], ["Si", 0.5023, 0.9963, 0.0835], ["Si", 0.7532, 0.2515, 0.0828], ["Si", 0.497, 0.5049, 0.0827], ["Si", 0.7513, 0.7488, 0.0836], ["Ge", 0.1077, 0.3512, 0.0435], ["Si", 0.3861, 0.1325, 0.0458], ["Ge", 0.1258, 0.8869, 0.0426], ["Si", 0.3553, 0.619, 0.0404], ["Ge", 0.6313, 0.3821, 0.0418], ["Si", 0.8935, 0.1376, 0.043], ["Ge", 0.6223, 0.8681, 0.0399], ["Si", 0.8919, 0.6353, 0.0447], ["Si", 0.0282, 0.1862, 0.9872], ["Ge", 0.267, 0.0201, 0.9964], ["Si", 0.9814, 0.7815, 0.001], ["Ge", 0.2437, 0.4662, 0.9994], ["Si", 0.4799, 0.2809, 0.0037], ["Ge", 0.7699, 0.9935, 0.0068], ["Si", 0.5508, 0.7381, 0.9852], ["Ge", 0.7608, 0.5236, 0.0014], ["N", 0.9915, 0.6299, 0.5971], ["Ge", 0.5951, 0.1608, 0.4972], ["Ge", 0.7797, 0.3081, 0.8097], ["O", 0.9195, 0.275, 0.6686], ["Ge", 0.3367, 0.601, 0.5929], ["O", 0.0124, 0.357, 0.5928], ["O", 0.2732, 0.4693, 0.8708], ["O", 0.1289, 0.1932, 0.8697], ["O", 0.0265, 0.1101, 0.611], ["O", 0.7095, 0.2446, 0.4661], ["O", 0.7265, 0.0387, 0.9557], ["O", 0.1146, 0.9111, 0.5885], ["O", 0.4512, 0.6134, 0.8123], ["O", 0.9955, 0.3195, 0.9677], ["Ge", 0.9061, 0.3718, 0.9276], ["N", 0.5245, 0.84, 0.8479], ["La", 0.0855, 0.8513, 0.9061], ["O", 0.1972, 0.2499, 0.703], ["Ge", 0.4739, 0.6154, 0.5054], ["O", 0.7556, 0.708, 0.4648], ["O", 0.2055, 0.7663, 0.4499], ["O", 0.3933, 0.9351, 0.7183], ["Ge", 0.0552, 0.0334, 0.5589], ["O", 0.1302, 0.8486, 0.7412], ["O", 0.6418, 0.0643, 0.7321], ["O", 0.432, 0.132, 0.5047], ["O", 0.635, 0.2427, 0.8192], ["N", 0.3418, 0.7992, 0.7864], ["Ge", 0.6574, 0.5319, 0.9279], ["O", 0.9558, 0.2116, 0.4973], ["Ge", 0.7245, 0.3588, 0.5556], ["O", 0.6128, 0.8789, 0.679], ["O", 0.065, 0.4357, 0.5095], ["O", 0.8653, 0.8694, 0.9926], ["N", 0.4973, 0.054, 0.7976], ["O", 0.5959, 0.2875, 0.5345], ["O", 0.9762, 0.0851, 0.9543], ["Ge", 0.3668, 0.2339, 0.6924], ["Ge", 0.0403, 0.3098, 0.8476], ["Ge", 0.3214, 0.1811, 0.5379], ["O", 0.0824, 0.47, 0.6633], ["Ge", 0.2751, 0.9075, 0.7525], ["O", 0.9092, 0.9984, 0.5449], ["Ge", 0.0956, 0.9898, 0.643], ["O", 0.0469, 0.7059, 0.5151], ["N", 0.5167, 0.7996, 0.9383], ["Ge", 0.078, 0.4955, 0.6045], ["O", 0.6016, 0.6278, 0.5372], ["O", 0.2042, 0.4969, 0.737], ["O", 0.3835, 0.2479, 0.9001], ["O", 0.626, 0.7786, 0.766], ["O", 0.7535, 0.8388, 0.8863], ["Ge", 0.9249, 0.2447, 0.6155], ["Ge", 0.7183, 0.7533, 0.7174], ["Ge", 0.6321, 0.8813, 0.6221], ["O", 0.9459, 0.8332, 0.8379], ["N", 0.4677, 0.5883, 0.6221], ["O", 0.304, 0.3404, 0.5328], ["O", 0.9742, 0.3989, 0.7334], ["O", 0.5125, 0.5069, 0.4679], ["O", 0.8137, 0.2499, 0.9113], ["Ge", 0.6555, 0.1093, 0.7834], ["Ge", 0.9245, 0.3678, 0.4928], ["N", 0.8887, 0.3824, 0.4374], ["O", 0.2843, 0.8086, 0.8939], ["O", 0.7465, 0.004, 0.8114], ["Ge", 0.7683, 0.0644, 0.5676], ["Ge", 0.3718, 0.1479, 0.7813], ["O", 0.473, 0.9173, 0.6108], ["O", 0.0821, 0.6518, 0.8812], ["N", 0.3729, 0.0292, 0.9492], ["N", 0.8206, 0.4487, 0.5234], ["Ge", 0.4739, 0.1373, 0.928], ["O", 0.8804, 0.8781, 0.4275], ["O", 0.3783, 0.915, 0.4295], ["O", 0.864, 0.8478, 0.7295], ["N", 0.0819, 0.0231, 0.4485], ["O", 0.7758, 0.4582, 0.8221], ["O", 0.5504, 0.2178, 0.9653], ["O", 0.912, 0.2339, 0.8294], ["Ge", 0.0048, 0.8683, 0.7076], ["Ge", 0.1529, 0.5203, 0.9003], ["La", 0.4724, 0.4253, 0.8526], ["O", 0.3748, 0.3726, 0.9876], ["O", 0.2467, 0.724, 0.6114], ["Ge", 0.5297, 0.0023, 0.7012], ["O", 0.0196, 0.5911, 0.4428], ["O", 0.0013, 0.5965, 0.7901], ["O", 0.104, 0.3517, 0.8001], ["La", 0.9921, 0.1853, 0.7382], ["N", 0.0098, 0.423, 0.8864], ["O", 0.3758, 0.3712, 0.4226], ["O", 0.4424, 0.7409, 0.4748], ["N", 0.044, 0.8362, 0.6557], ["N", 0.1676, 0.1094, 0.5294], ["Ge", 0.091, 0.7518, 0.6103], ["O", 0.3583, 0.1558, 0.5887], ["O", 0.2422, 0.8661, 0.9716], ["O", 0.0246, 0.0311, 0.6934], ["N", 0.8015, 0.226, 0.5814], ["O", 0.1899, 0.5213, 0.9517], ["Ge", 0.604, 0.7834, 0.8916], ["O", 0.2396, 0.0612, 0.7699], ["Ge", 0.3887, 0.0453, 0.6242], ["O", 0.3214, 0.0299, 0.8582], ["O", 0.7856, 0.2178, 0.7639], ["O", 0.9016, 0.0275, 0.8834], ["Ge", 0.9075, 0.4449, 0.6823], ["O", 0.3362, 0.256, 0.8197], ["Ge", 0.5976, 0.5989, 0.5925], ["O", 0.4207, 0.7021, 0.0052], ["Ge", 0.0728, 0.4789, 0.7678], ["O", 0.248, 0.0255, 0.6504], ["Ge", 0.8276, 0.9311, 0.849], ["O", 0.2498, 0.5371, 0.4725], ["O", 0.3505, 0.6106, 0.539], ["Ge", 0.3621, 0.8687, 0.9343], ["N", 0.7398, 0.9949, 0.6147], ["O", 0.023, 0.7346, 0.9578], ["Ge", 0.8413, 0.0996, 0.926], ["Ge", 0.2121, 0.3948, 0.4938], ["O", 0.233, 0.4775, 0.5992], ["O", 0.5749, 0.0674, 0.4505], ["Ge", 0.4792, 0.9968, 0.8484], ["O", 0.6481, 0.6281, 0.8837], ["Ge", 0.13, 0.649, 0.4762], ["O", 0.6735, 0.0483, 0.5257], ["O", 0.5599, 0.068, 0.8887], ["N", 0.4655, 0.1235, 0.6672], ["N", 0.6397, 0.6169, 0.9754], ["La", 0.8437, 0.6648, 0.5281], ["La", 0.8909, 0.6261, 0.847], ["Ge", 0.0954, 0.1474, 0.4796], ["O", 0.1706, 0.1508, 0.9855], ["O", 0.6965, 0.4707, 0.5945], ["Ge", 0.2079, 0.4123, 0.6911], ["N", 0.1974, 0.2647, 0.4598], ["O", 0.4246, 0.2397, 0.7423], ["O", 0.6829, 0.735, 0.6054], ["N", 0.8105, 0.4913, 0.9461], ["Ge", 0.2798, 0.6492, 0.8045], ["Ge", 0.5026, 0.7652, 0.7983], ["O", 0.5609, 0.42, 0.9123], ["O", 0.3579, 0.3856, 0.6739], ["Ge", 0.2844, 0.1835, 0.8648]]}, "structure_after_r2scan": {"lattice_angstrom": [[10.99, 0.0, 0.0], [0.0, 10.99, 0.0], [0.0, 0.0, 33.078]], "sites_fractional": [["Si", 0.9818, 0.9721, 0.4162], ["Si", 0.2616, 0.2733, 0.4126], ["Si", 0.9676, 0.4869, 0.412], ["Si", 0.3442, 0.7667, 0.4371], ["Si", 0.4869, 0.9966, 0.4151], ["Si", 0.7731, 0.2709, 0.4229], ["Si", 0.4758, 0.4732, 0.4195], ["Si", 0.776, 0.7639, 0.4203], ["Ge", 0.1193, 0.3819, 0.3725], ["Si", 0.373, 0.129, 0.3739], ["Ge", 0.1069, 0.8796, 0.3677], ["Si", 0.3844, 0.6339, 0.3796], ["Ge", 0.627, 0.3704, 0.3785], ["Si", 0.8758, 0.126, 0.3772], ["Ge", 0.6254, 0.8704, 0.3776], ["Si", 0.8623, 0.6253, 0.3718], ["Si", 0.9972, 0.2473, 0.333], ["Ge", 0.2525, 0.0013, 0.3319], ["Si", 0.9932, 0.7388, 0.3304], ["Ge", 0.2543, 0.5104, 0.334], ["Si", 0.5005, 0.2502, 0.3332], ["Ge", 0.7501, 0.0015, 0.3341], ["Si", 0.5031, 0.7487, 0.3337], ["Ge", 0.7425, 0.4965, 0.3316], ["Si", 0.1236, 0.1264, 0.2907], ["Si", 0.3764, 0.3736, 0.2907], ["Si", 0.1236, 0.6264, 0.2907], ["Si", 0.3764, 0.8736, 0.2907], ["Si", 0.6236, 0.1264, 0.2907], ["Si", 0.8764, 0.3736, 0.2907], ["Si", 0.6236, 0.6264, 0.2907], ["Si", 0.8764, 0.8736, 0.2907], ["Si", 0.9986, 0.0014, 0.2501], ["Si", 0.2514, 0.2486, 0.2501], ["Si", 0.9986, 0.5014, 0.2501], ["Si", 0.2514, 0.7486, 0.2501], ["Si", 0.4986, 0.0014, 0.2501], ["Si", 0.7514, 0.2486, 0.2501], ["Si", 0.4986, 0.5014, 0.2501], ["Si", 0.7514, 0.7486, 0.2501], ["Ge", 0.1236, 0.3736, 0.2086], ["Si", 0.3764, 0.1264, 0.2086], ["Ge", 0.1236, 0.8736, 0.2086], ["Si", 0.3764, 0.6264, 0.2086], ["Ge", 0.6236, 0.3736, 0.2086], ["Si", 0.8764, 0.1264, 0.2086], ["Ge", 0.6236, 0.8736, 0.2086], ["Si", 0.8764, 0.6264, 0.2086], ["Si", 0.9986, 0.2486, 0.1661], ["Ge", 0.2514, 0.0014, 0.1661], ["Si", 0.9986, 0.7486, 0.1661], ["Ge", 0.2514, 0.5014, 0.1661], ["Si", 0.4986, 0.2486, 0.1661], ["Ge", 0.7514, 0.0014, 0.1661], ["Si", 0.4986, 0.7486, 0.1661], ["Ge", 0.7514, 0.5014, 0.1661], ["Si", 0.1236, 0.1264, 0.1246], ["Si", 0.3764, 0.3736, 0.1246], ["Si", 0.1236, 0.6264, 0.1246], ["Si", 0.3764, 0.8736, 0.1246], ["Si", 0.6236, 0.1264, 0.1246], ["Si", 0.8764, 0.3736, 0.1246], ["Si", 0.6236, 0.6264, 0.1246], ["Si", 0.8764, 0.8736, 0.1246], ["Si", 0.0022, 0.9998, 0.0853], ["Si", 0.2541, 0.2442, 0.0848], ["Si", 0.0013, 0.4989, 0.0846], ["Si", 0.2449, 0.751, 0.0831], ["Si", 0.5024, 0.997, 0.0833], ["Si", 0.7534, 0.2509, 0.0826], ["Si", 0.4978, 0.5023, 0.0822], ["Si", 0.751, 0.7488, 0.0837], ["Ge", 0.1141, 0.3577, 0.0449], ["Si", 0.3855, 0.1278, 0.0439], ["Ge", 0.1243, 0.8811, 0.0413], ["Si", 0.356, 0.6175, 0.0408], ["Ge", 0.6294, 0.3773, 0.0402], ["Si", 0.8943, 0.1342, 0.0436], ["Ge", 0.6228, 0.8682, 0.0395], ["Si", 0.8885, 0.6329, 0.0445], ["Si", 0.0237, 0.1776, 0.9868], ["Ge", 0.2604, 0.0117, 0.9975], ["Si", 0.9778, 0.7747, 0.0009], ["Ge", 0.2462, 0.4665, 0.9983], ["Si", 0.477, 0.277, 0.0021], ["Ge", 0.7736, 0.9906, 0.0065], ["Si", 0.5502, 0.737, 0.9853], ["Ge", 0.7578, 0.5206, 0.0021], ["N", 0.9803, 0.614, 0.5952], ["Ge", 0.5892, 0.1499, 0.495], ["Ge", 0.7733, 0.2984, 0.8067], ["O", 0.9115, 0.2595, 0.667], ["Ge", 0.3288, 0.5882, 0.5897], ["O", 0.0046, 0.3407, 0.5917], ["O", 0.2667, 0.455, 0.8684], ["O", 0.1217, 0.1822, 0.8669], ["O", 0.0185, 0.0952, 0.6096], ["O", 0.7068, 0.2338, 0.4646], ["O", 0.7283, 0.0463, 0.9571], ["O", 0.1025, 0.8965, 0.5862], ["O", 0.4477, 0.6038, 0.8122], ["O", 0.9928, 0.3126, 0.9683], ["Ge", 0.9033, 0.3644, 0.9281], ["N", 0.5258, 0.8324, 0.847], ["La", 0.084, 0.8388, 0.907], ["O", 0.1902, 0.2333, 0.7001], ["Ge", 0.4719, 0.6105, 0.5036], ["O", 0.7497, 0.7023, 0.4628], ["O", 0.2031, 0.7564, 0.4501], ["O", 0.3936, 0.9094, 0.7157], ["Ge", 0.0485, 0.0215, 0.5566], ["O", 0.1304, 0.8304, 0.7383], ["O", 0.6357, 0.0494, 0.7306], ["O", 0.4255, 0.1217, 0.5021], ["O", 0.6287, 0.2338, 0.8168], ["N", 0.3402, 0.7886, 0.7856], ["Ge", 0.6632, 0.5389, 0.9268], ["O", 0.9512, 0.2005, 0.4958], ["Ge", 0.7175, 0.3452, 0.554], ["O", 0.612, 0.8651, 0.6772], ["O", 0.0605, 0.4232, 0.5104], ["O", 0.869, 0.8701, 0.9898], ["N", 0.4928, 0.0418, 0.7962], ["O", 0.5893, 0.2756, 0.5322], ["O", 0.9801, 0.0783, 0.9522], ["Ge", 0.3603, 0.216, 0.6899], ["Ge", 0.0323, 0.3003, 0.8466], ["Ge", 0.3178, 0.1692, 0.5368], ["O", 0.0786, 0.4561, 0.6607], ["Ge", 0.2737, 0.8924, 0.7499], ["O", 0.9026, 0.988, 0.5422], ["Ge", 0.0883, 0.9729, 0.6405], ["O", 0.0479, 0.698, 0.5168], ["N", 0.512, 0.7952, 0.9382], ["Ge", 0.0695, 0.4808, 0.6011], ["O", 0.5981, 0.6198, 0.5364], ["O", 0.201, 0.4795, 0.7338], ["O", 0.3748, 0.2411, 0.8975], ["O", 0.6253, 0.7663, 0.7658], ["O", 0.7313, 0.8859, 0.8928], ["Ge", 0.916, 0.2286, 0.614], ["Ge", 0.7141, 0.7386, 0.7173], ["Ge", 0.6285, 0.8646, 0.6204], ["O", 0.9201, 0.8163, 0.8409], ["N", 0.4581, 0.5737, 0.6194], ["O", 0.3021, 0.329, 0.5318], ["O", 0.9707, 0.3832, 0.7313], ["O", 0.5123, 0.5021, 0.4664], ["O", 0.8157, 0.2427, 0.9091], ["Ge", 0.6494, 0.098, 0.7818], ["Ge", 0.9207, 0.3563, 0.4923], ["N", 0.8861, 0.3753, 0.4366], ["O", 0.2842, 0.8049, 0.8914], ["O", 0.7496, 0.9981, 0.8084], ["Ge", 0.7614, 0.0503, 0.5651], ["Ge", 0.3675, 0.1349, 0.7791], ["O", 0.4688, 0.8987, 0.6094], ["O", 0.0837, 0.6419, 0.8791], ["N", 0.3602, 0.0243, 0.9477], ["N", 0.8149, 0.4358, 0.5225], ["Ge", 0.4624, 0.1317, 0.9272], ["O", 0.875, 0.8732, 0.4254], ["O", 0.3724, 0.908, 0.427], ["O", 0.8638, 0.8249, 0.7285], ["N", 0.0757, 0.0029, 0.4526], ["O", 0.7719, 0.4498, 0.817], ["O", 0.5427, 0.2192, 0.9617], ["O", 0.9058, 0.2259, 0.8263], ["Ge", 0.0028, 0.8489, 0.7054], ["Ge", 0.1504, 0.509, 0.8988], ["La", 0.4649, 0.4119, 0.8498], ["O", 0.3728, 0.3699, 0.986], ["O", 0.2377, 0.7103, 0.6081], ["Ge", 0.5261, 0.9858, 0.6993], ["O", 0.0099, 0.5855, 0.4459], ["O", 0.0031, 0.5884, 0.7846], ["O", 0.0994, 0.3442, 0.7997], ["La", 0.9813, 0.1695, 0.735], ["N", 0.0059, 0.4134, 0.8859], ["O", 0.3741, 0.3658, 0.4225], ["O", 0.4415, 0.7361, 0.4728], ["N", 0.0392, 0.819, 0.6534], ["N", 0.1628, 0.1019, 0.5293], ["Ge", 0.0818, 0.7359, 0.6071], ["O", 0.3601, 0.1408, 0.587], ["O", 0.2367, 0.8536, 0.9695], ["O", 0.0201, 0.0129, 0.692], ["N", 0.7921, 0.211, 0.5799], ["O", 0.1897, 0.5131, 0.9499], ["Ge", 0.6054, 0.7893, 0.8928], ["O", 0.2382, 0.0465, 0.7656], ["Ge", 0.3836, 0.0271, 0.6221], ["O", 0.3124, 0.0206, 0.8546], ["O", 0.7778, 0.2074, 0.7612], ["O", 0.9079, 0.0269, 0.8809], ["Ge", 0.9047, 0.4311, 0.6801], ["O", 0.3287, 0.2439, 0.8166], ["Ge", 0.5908, 0.5841, 0.5913], ["O", 0.4205, 0.6999, 0.0053], ["Ge", 0.0706, 0.4642, 0.7649], ["O", 0.2407, 0.0097, 0.6471], ["Ge", 0.8176, 0.9316, 0.8503], ["O", 0.2423, 0.5246, 0.4711], ["O", 0.3456, 0.6037, 0.5361], ["Ge", 0.3569, 0.8624, 0.9336], ["N", 0.7386, 0.9742, 0.6113], ["O", 0.0194, 0.723, 0.958], ["Ge", 0.8435, 0.0922, 0.9245], ["Ge", 0.2072, 0.3835, 0.4937], ["O", 0.2238, 0.4648, 0.5946], ["O", 0.5704, 0.0578, 0.4485], ["Ge", 0.4711, 0.9871, 0.8473], ["O", 0.682, 0.6467, 0.8855], ["Ge", 0.1283, 0.6409, 0.4771], ["O", 0.665, 0.0362, 0.5236], ["O", 0.5471, 0.0634, 0.8874], ["N", 0.4581, 0.104, 0.6656], ["N", 0.6414, 0.6177, 0.9751], ["La", 0.8401, 0.6509, 0.5247], ["La", 0.8957, 0.6095, 0.8427], ["Ge", 0.0918, 0.1362, 0.4788], ["O", 0.1666, 0.1487, 0.9886], ["O", 0.6863, 0.4538, 0.5932], ["Ge", 0.2026, 0.3949, 0.6882], ["N", 0.192, 0.2552, 0.4586], ["O", 0.4188, 0.2256, 0.7396], ["O", 0.6778, 0.7164, 0.6062], ["N", 0.8073, 0.4819, 0.9472], ["Ge", 0.2771, 0.6422, 0.8049], ["Ge", 0.5008, 0.7558, 0.7981], ["O", 0.5604, 0.4395, 0.9066], ["O", 0.3516, 0.3672, 0.6706], ["Ge", 0.2771, 0.1739, 0.8623]]}, "definitions": "The barrier for holes is the channel's valence edge less the insulator's, and that for electrons is the insulator's conduction edge less the channel's. By our own rule, the glass's valence edge passes over one filled level for every 20 anions, which in oxides usually puts it 0.2 to 0.7 eV under the highest, and with nitrogen can put it further. Its conduction edge passes over up to as many empty levels that are spread over fewer than ten atoms.", "notes_on_the_results": {"why_null": "Most of this design's stacks have no gap, so charge can cross their interfaces and pin the line-up. The mean barriers are left null, as are those of each stack with no gap."}, "run_times": ["r²SCAN and HSE06 on the channel's crystal in our DFT code (8 atoms): 120 s on 16 vCPUs (Intel Xeon).", "melt, quench and vibrations of the glass with PET-MAD, 6 runs (111 atoms): 2,369 to 2,764 s each on 4 vCPUs (AMD EPYC).", "r²SCAN relaxation of the glass in our DFT code, 6 runs (111 atoms): 261 to 869 s each on 16 vCPUs (AMD EPYC, Intel Xeon).", "levels of the glass in our DFT code, once with HSE06 and twice with dielectric-dependent PBE0, 6 runs (111 atoms): 520 to 758 s each on 16 vCPUs (AMD EPYC, Intel Xeon).", "melt and quench of the insulator on the channel with PET-MAD, 10 runs (233 atoms): 593 to 1,568 s each on 16 vCPUs (AMD EPYC, Intel Xeon).", "r²SCAN relaxation of the stack in our DFT code, 10 runs (233 atoms): 239 to 787 s each on 16 vCPUs (AMD EPYC, Intel Xeon)."]}